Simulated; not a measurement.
{"formula": "InSb", "space_group": "F-43m", "property": "point defect", "of": {"defect": "interstitial Fe"}, "method": {"name": "DD-RSH-CAM supercell at one k-point, with the atoms relaxed from where r²SCAN+rVV10 left them after a search in PBEsol, and corrected for its size, with r²SCAN+rVV10's changes of energy in a larger supercell of 128 atoms", "program": "VASP 6.6.1, with our DFT code for the band gap and the permittivities, and pydefect 0.10.1 for the correction", "known_error": "Only four levels of V to Ni in semiconductors were checked, which were 0.5 eV from measured ones on average and up to 1.2; those tests had no larger supercell and no relaxation in the hybrid. This method failed a later check on impurities of many sorts, though it would have passed without the cases in Ge. It missed 6 of 24 measured levels, and we allowed at most a fifth. With each missed one put at a band edge, it was off by 19% of the gap on average, and a guess of mid-gap by 28%. That leaves out 82 more, which it hadn't settled or hadn't been run for. Of the 17 in hosts other than Ge it missed 3, and was off by 14%, against that guess's 25%."}, "notes": ["Those differ slightly, which adds to the error of any difference between the runs, and can by itself fail a check.", "Charges from +4 to −2 were calculated, in a supercell of 54 atoms whose images lie 13.8 Å apart. There, at one mean-value k-point, away from Γ, VASP relaxed 42 defect structures with PBEsol, and then, with r²SCAN+rVV10, the best at each charge that the defect held. A relaxation stops, often at its first step in the second functional, once it is predicted to gain under 4 meV more in the first or 8 meV in the second, and that gain is counted. One that runs out of steps may have up to 50 meV left. The size correction (after Kumagai and Oba) uses a static permittivity of 16.0, from our DFT code's perturbation theory with r²SCAN. That functional gives this crystal a direct gap of only 0.12 eV, so the permittivity is a rough one, from a coarse k-mesh that avoids the points of high symmetry.", "Only its likeliest places were calculated, so a lower one may have been missed.", "The remaining notes are on the crystal's structure and ground state.", "With spin–orbit coupling a gap in r²SCAN+rVV10 is usually too narrow, so it needn't be nearer the real one than the gap without."], "caution": "Some of these results are doubtful; see the notes after them.", "structure": {"cell": {"a": 6.521}, "sites": [["In", "4a", 0, 0, 0], ["Sb", "4c", 0.25, 0.25, 0.25]], "relaxed_in": "r²SCAN+rVV10", "starting_structure": "a measured one from the Crystallography Open Database"}, "values": {"stable_charges": null, "transition_levels": null}, "ground_state": {"method": "r²SCAN+rVV10", "program": "our DFT code", "energy_above_hull_meV_per_atom": 0, "magnetic_order": "none"}, "notes_on_the_results": {"notes": ["VASP then relaxed the perfect cell and seven of the defect's structures in DD-RSH-CAM, on the same lattice but without dispersion forces. The perfect cell's atoms hardly moved. The valence-band top is the perfect cell's highest level, moved by r²SCAN's step from its k-point to the true top, and the gap of 0.4 eV is DD-RSH-CAM's by our DFT code. Spin–orbit coupling is left out, and may narrow that gap by up to a few tenths of an eV. DD-RSH-CAM's share of exact exchange falls from 100% at short range to 6% at long range, which is the inverse of the crystal's electronic permittivity, and is half way between at 0.4 Å.", "With r²SCAN+rVV10, VASP also relaxed the states that are stable or nearly so in a larger supercell, of 128 atoms whose images lie 18.4 Å apart, and corrected them likewise. That changed their energies by +0.06 eV at +2 and +0.05 eV at +1. DD-RSH-CAM wasn't run in that cell, and its energies at those charges are given the same changes.", "Its levels in DD-RSH-CAM aren't settled, since not every run finished soundly.", "Counting from the valence-band top, the study from r²SCAN+rVV10's energies, in HSE06's gap of 0.4 eV, has (+2/+1) at 0.09 eV; (+1/0) not settled. That puts (+2/+1) 0.27 eV below HSE06's conduction-band bottom.", "These further numbers aren't settled. By DD-RSH-CAM's own states, at +4, +2 and +1, the charge is +2 throughout the gap.", "The functionals r²SCAN+rVV10 and HSE06 agree that this defect can turn positive (a donor level), and that it is stable at a charge of +2, +1 and 0. A level counts here however deep it is, and needn't dope the crystal. Further charges may be stable in each. The defect has no settled list of charges in DD-RSH-CAM. The one level that can be compared is (+2/+1): r²SCAN+rVV10 and HSE06 put it 25% and 67% of the way up their gaps, and differ by 42% of the gap. Levels that aren't settled in r²SCAN+rVV10, HSE06 or DD-RSH-CAM are left out of this comparison, and the functionals may differ more on those. These results aren't independent: each hybrid starts from r²SCAN+rVV10's structures and spins and tries no other charge, and r²SCAN+rVV10 takes HSE06's band edges.", "The remaining notes are on the crystal's structure and ground state.", "In r²SCAN+rVV10, a gap as narrow as this crystal's is often half the real one, or less."]}, "run_times": {"this_property": ["Our DFT code, r²SCAN DFPT permittivity and Born charges with their ground state (2 atoms, 8×8×8 k-mesh, 13×13×13 k-mesh for the density and further k-points of its own for the field's response): 20 s on 4 vCPUs (Intel Xeon).", "Our DFT code, RPA@r²SCAN dielectric matrix at one q-point with its ground state (2 atoms, 2×2×2 k-mesh, 622 empty bands, 150 eV screening cutoff): 5 s on 4 vCPUs (Intel Xeon).", "Our DFT code, DD-RSH-CAM single point (2 atoms, 6×6×6 k-mesh): 8 s on 16 vCPUs (Intel Xeon).", "Our DFT code, DD-RSH-CAM's screened stand-in single point with band energies (2 atoms, 6×6×6 k-mesh, bands at 2 k-points): 13 s on 16 vCPUs (Intel Xeon).", "Our DFT code, r²SCAN single point, 2 runs (2 atoms): 3 s (8×8×8 k-mesh) and 7 s (5×5×5 k-mesh) on 4 vCPUs (Intel Xeon).", "Our DFT code, r²SCAN single point with band energies, 4 runs (2 atoms, 7×7×7 k-mesh): from 4 s (bands at 4 k-points) to 12 s (bands at 2 k-points) on 4 vCPUs (Intel Xeon), summing to 30 s.", "Our DFT code, HSE06 single point (2 atoms, 6×6×6 k-mesh): 5 s on 16 vCPUs (Intel Xeon).", "Our DFT code, HSE06 single point with band energies, 3 runs (2 atoms, 6×6×6 k-mesh, bands at 2 k-points): 9 to 46 s each on 16 vCPUs (Intel Xeon), summing to 65 s.", "Our DFT code, r²SCAN DFPT permittivity and Born charges with their ground state (2 atoms, 5×5×5 k-mesh): 37 s on 4 vCPUs (Intel Xeon).", "Our DFT code, r²SCAN DFPT Γ-point phonons with their ground state (2 atoms, 5×5×5 k-mesh): 40 s on 4 vCPUs (Intel Xeon).", "pydefect, finite-size charge corrections, 52 runs: 1 to 3 s each on 4 vCPUs, summing to 1.9 min.", "Its runs, timed or not, include those on the perfect crystal, and the semilocal search for the defect's structures."]}}